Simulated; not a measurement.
{"formula": "HfFeCoSn", "space_group": "F-43m", "property": "orbital make-up of the electronic states", "method": {"name": "r²SCAN, with Löwdin's projections of the states", "program": "our DFT code", "known_error": "In our tests on 61 crystals, our DFT code and VASP agreed within 0.05 eV on a centre and 1 point on a share nine times in ten, but another choice of orbitals often changes a share by 10 to 60% of itself, and typically moves a centre by 0.1 eV, or by 0.3 for an early metal's d and 0.7 for a metal's p."}, "notes": ["Our DFT code projects the states on free atoms' orbitals, made orthogonal by Löwdin's method, and our own script averages over energy, so counts and shares are approximate.", "A shell's centre is the mean energy of the middle 80% of its filled states, over all its element's atoms, and its marks are the means around their 10% and 90% points. Its count includes its share of the bonds, so a formally empty shell has one too.", "Energies are from the Fermi level, and states are counted down to −12 eV, or −17 for Hf 5d, Sn 5s and Sn 5p. A shell may have gaps between its marks, so its centre is a mean and needn't be a level. Weight in a distant band can pull a mark far out, and the centre too.", "Densities of states are of both spins, and are converged to about 5%, except beside narrow peaks and in dips. Those at the Fermi level are averaged over about 0.1 eV, so beside a steep edge they take in its tail.", "The rest of the states lies in shells that aren't named, such as most elements' outer s, or in no orbital, as between the atoms. Most metals' empty p shells aren't projected on, so their neighbours' counts and shares take in part of that weight.", "These states are calculated without spin–orbit coupling, which would split Hf 5d and Sn 5p.", "The remaining notes are on the crystal's structure and ground state.", "r²SCAN puts the magnetic metals Cr, Fe and Co too low in energy beside many of their compounds, so one that has been made can seem unstable, most of all where that element is among its competing phases.", "r²SCAN can give a metal moments that are too large, or that the real one lacks, and can choose the wrong order."], "caution": "The crystal's structure or ground state is in some doubt; see the notes after the results.", "values": {"filled_shells": {"Hf 5d": {"electrons_per_atom": 3.3, "centre_eV": -2.72, "lower_mark_eV": -6.3, "upper_mark_eV": -0.9}, "Fe 3d": {"electrons_per_atom": 7.0, "centre_eV": -1.74, "lower_mark_eV": -3.6, "upper_mark_eV": -0.6}, "Co 3d": {"electrons_per_atom": 7.9, "centre_eV": -2.26, "lower_mark_eV": -3.8, "upper_mark_eV": -1.0}, "Sn 5s": {"electrons_per_atom": 1.3, "centre_eV": -8.9, "lower_mark_eV": -10.1, "upper_mark_eV": -5.4}, "Sn 5p": {"electrons_per_atom": 3.1, "centre_eV": -4.05, "lower_mark_eV": -6.0, "upper_mark_eV": -1.6}}, "states_at_the_fermi_level_per_eV_per_atom": 0.3, "mean_states_per_eV_per_atom_in_ranges_from_the_fermi_level": {"−1.5 to 0 eV": 1.09, "−0.3 to 0 eV": 0.36, "0 to 0.3 eV": 0.31, "0 to 1.5 eV": 0.43}, "shares_at_the_fermi_level_percent": {"Fe 3d": 34, "Co 3d": 28, "Hf 5d": 17, "Sn 5p": 10, "Sn 5s": 1, "the rest": 10}, "states_at_the_fermi_level_per_eV_per_atom_of_its_element": {"Hf 5d": 0.21, "Fe 3d": 0.41, "Co 3d": 0.34, "Sn 5s": 0.008, "Sn 5p": 0.12}}, "structure": {"cell": {"a": 6.246}, "sites": [["Hf", "4a", 0, 0, 0], ["Fe", "4c", 0.25, 0.25, 0.25], ["Co", "4d", 0.75, 0.75, 0.75], ["Sn", "4b", 0.5, 0.5, 0.5]], "relaxed_in": "r²SCAN", "starting_structure": "a calculated one from the Open Quantum Materials Database"}, "ground_state": {"method": "r²SCAN", "program": "our DFT code", "energy_above_hull_meV_per_atom": 76, "magnetic_order": "antiferromagnetic"}, "notes_on_the_results": {"notes": ["Within 1.5 eV of the Fermi level the density of states, per eV and atom and averaged over about 0.1 eV, is highest (2.18) at the lower end of that range. Within 1.5 eV of the Fermi level it is lowest (0.26) at +1.00 eV.", "The remaining notes are on the crystal's structure and ground state.", "In its magnetic order, a distortion strains the crystal by up to 2.1%, which is averaged out in the structure that is given."]}, "run_times": {"this_property": ["Our DFT code, r²SCAN single point with density of states (8 atoms, 384 k-points, 2,475-point k-mesh for the density of states, spin-polarised): 75 s on 16 vCPUs (AMD EPYC)."]}}